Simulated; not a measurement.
{"formula": "ZrO2", "space_group": "P2_1/c", "property": "relaxed structure and ground state", "method": {"name": "PBE0", "program": "dft", "in_general": "The crystal is relaxed with density functional theory in a plane-wave PAW code, using PBE0, a hybrid functional with a quarter of exact exchange, with spin. DFT starts from a learned potential's guess (PET-MAD or PET-OMat) where that lies near the starting structure, and from the starting structure too where the guess goes far. A few collinear magnetic orders are tried wherever a moment survives, and the relaxation keeps the starting symmetry unless such an order lowers it. All this is at 0 K, for perfectly ordered crystals, without zero-point energy, spin–orbit coupling, a Hubbard U or long-range dispersion forces. Here r²SCAN relaxes each crystal first and searches its magnetic orders. PBE0 then relaxes it again on a coarser k-mesh, and its energy is corrected to the usual mesh by the change that r²SCAN shows between the two. In HSE06, where we tested it, that leaves an error of about 2 meV per atom in an insulator, and up to 20 in a metal. Where both functionals give a crystal no moments and a gap of over 0.15 eV, and r²SCAN shows that the coarser mesh displaces its structure, that is corrected in the same way."}, "values": {"volume_Å3_per_atom": 11.71, "density_g_per_cm3": 5.82, "formation_energy_eV_per_atom": -3.617, "band_gap_eV": 6.06, "least_direct_gap_eV": 6.1, "magnetic_order": "none"}, "structure": {"cell": {"a": 5.151, "b": 5.198, "c": 5.323, "beta": 99.51}, "sites": [["Zr", "4e", 0.2246, 0.0419, 0.2908], ["O", "4e", 0.0486, 0.7434, 0.5229], ["O", "4e", 0.4336, 0.1724, 0.6504]], "relaxed_in": "PBE0", "starting_structure": "a measured one from the Crystallography Open Database", "before_relaxation": {"space_group": "P2_1/c", "cell": {"a": 5.148, "b": 5.21, "c": 5.316, "beta": 99.21}, "sites": [["Zr", "4e", 0.2247, 0.0399, 0.2909], ["O", "4e", 0.051, 0.7401, 0.522], ["O", "4e", 0.432, 0.171, 0.658]]}}, "measured": ["Measured at 298 K: a = 5.148 Å, b = 5.210 Å, c = 5.316 Å and β = 99.21° (Suzuki-Muresan et al., Journal of Applied Crystallography, 2010; COD 2300296). The relaxed volume is 0.1% smaller. In the measured cell, the relaxed fractional coordinates put every atom within 0.05 Å of its measured place."], "notes_on_the_results": {"notes": ["Relaxed ZrO₂: space group P2_1/c, 12 atoms in the primitive cell, 11.71 Å³ per atom, 5.82 g/cm³", "Neighbours: Zr has 7 O at 2.05 to 2.26 Å. O1 has 4 Zr (1 at 2.15, 1 at 2.16 and 2 at 2.26 Å). O2 has 3 Zr (1 at 2.05, 1 at 2.06 and 1 at 2.15 Å). The shortest Zr–Zr distance is 3.33 Å.", "Formation energy: −3.617 eV per atom, from hcp Zr (space group P6_3/mmc) and O₂ molecules.", "Magnetism: no moments.", "r²SCAN had relaxed the crystal to 11.81 Å³ per atom.", "Band gap (PBE0): 6.06 eV, indirect, from Γ to the zone-boundary point k = (0.5, 0, 0). The least direct gap is 6.10 eV, at a point near k = (0.45, 0, 0.14). On this structure r²SCAN's gap is 4.24 eV, and its least direct gap is 4.27 eV. Here k is in the reciprocal axes of the conventional cell."]}, "run_times": {"this_calculation": ["r²SCAN single point, 4 runs (12 atoms): from 2 s (3×3×3 k-mesh) to 28 s (72 k-points, spin-polarised) on 4 vCPUs, summing to 52 s.", "r²SCAN relaxation (12 atoms, 72 k-points, 6 steps): 70 s on 4 vCPUs (Intel Xeon).", "PBE0 relaxation (12 atoms, 3×3×3 k-mesh, 7 steps): 60 s on 16 vCPUs (AMD EPYC).", "r²SCAN single point with band energies (12 atoms, 72 k-points, bands at 148 k-points): 7 s on 16 vCPUs (AMD EPYC).", "r²SCAN single point with band energies (12 atoms, 72 k-points, bands at 32 k-points): 11 s on 4 vCPUs (Intel Xeon).", "PBE0 single point with band energies (12 atoms, 40 k-points, bands at 3 k-points): 26 s on 16 vCPUs (AMD EPYC).", "Together these used 34 vCPU-minutes."]}}